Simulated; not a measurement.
{"series": "Substitutional Ag at the 30° Shockley partial in diamond-cubic elements", "what_changes": "the host", "about": "These values are gathered from the members' own records, and the series may have further members that aren't given here. A pair of members is compared in the methods that have both. The methods disagree on it if two put it in opposite orders, each by more than any stated margin, and it's otherwise too close to tell if one is within that margin. Signs are counted likewise. A percentage is null where the mean size is within the margin. Agreement between methods doesn't show that they're right.", "quantities": [{"quantity": "the binding energy at the best place found, with the Fermi level at mid-gap unless a note says otherwise, in eV (positive for attraction)", "methods_and_checks": ["Plane-wave PAW DFT, on periodic arrays of dislocations 1 to 4 nm apart. r²SCAN relaxed the structures, and the other methods are single points. This kind of calculation missed its small check against measurements. In Si, r²SCAN binds neutral O 44% and neutral B 90% more strongly than measured, and neutral Au 53% more weakly, though measurements average over sites. A weaker check of sites, mostly against images of nitride alloys, passed with 9 of 10: in eight cases in GaN, AlN and diamond (four from one experiment) r²SCAN puts the solute on the observed side of the core, as its size alone would, and in GaN it picks the dislocation that gathers more Al, but not the one that gathers more Mg. Binding energies in other hosts, and the charge levels, are unchecked."], "members": [{"member": "Si", "note": "Its charge is −1 at the core and 0 in the perfect crystal.", "r²SCAN": 1.35, "HSE06": 1.41, "dielectric-dependent r²SCAN hybrid": 1.37}, {"member": "Ge", "note": "Its charge is −1 at the core and −1 in the perfect crystal. Its record lists doubts.", "r²SCAN": 1.3, "HSE06": 1.45, "dielectric-dependent r²SCAN hybrid": 1.36}], "agreement": {"margin": 0.03, "all methods": {"on_each_member's_sign": {"agree": 2, "disagree": 0}, "on_each_pair's_order": {"agree": 0, "disagree": 1}}, "HSE06 against r²SCAN": {"on_each_member's_sign": {"agree": 2, "disagree": 0}, "on_each_pair's_order": {"agree": 0, "disagree": 1}, "mean_difference": 0.105, "mean_absolute_difference_as_percent_of_the_mean_size": 7.9, "mean_absolute_difference_in_changes_between_members_as_percent_of_their_mean_size": 180.0}, "dielectric-dependent r²SCAN hybrid against r²SCAN": {"on_each_member's_sign": {"agree": 2, "disagree": 0}, "on_each_pair's_order": {"agree": 0, "disagree": 0, "too_close_to_tell": 1}, "mean_difference": 0.04, "mean_absolute_difference_as_percent_of_the_mean_size": 3.0, "mean_absolute_difference_in_changes_between_members_as_percent_of_their_mean_size": 80.0}}}]}